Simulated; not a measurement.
{"formula": "C14H12ClIN2O4", "space_group": "P-1", "property": "Bader charges", "method": {"name": "r²SCAN+rVV10, with Bader's analysis of the density", "program": "our DFT code", "known_error": "In our tests on over 100 crystals, our DFT code's and VASP's mean charges of an element differed by 0.01 e in the median, and by about 0.3 e at most, in perchlorates, where our DFT code's match a calculation with all the electrons."}, "notes": ["Sites are numbered by element in the order of the structure's list, and are given only where an element's atoms differ by 0.05 e or more.", "A Bader charge is not an oxidation state: in a salt it's usually smaller, and in an alloy it also counts how the atoms share the space.", "Our own script averages the atoms' charges, and gives any maximum of the density on a bond between two like atoms of a non-metal or metalloid to those atoms.", "The values leave out spin–orbit coupling.", "The remaining notes are on the crystal's structure and ground state.", "In a crystal of molecules, the gap in r²SCAN+rVV10 was typically 35 to 45% narrower than by G₀W₀ in our tests."], "structure": {"cell": {"a": 8.235, "b": 9.741, "c": 10.078, "alpha": 111.16, "beta": 97.46, "gamma": 93.69}, "sites": [["C", "2i", -0.0004, 0.2768, 0.4454], ["C", "2i", 0.0176, 0.6876, 0.6797], ["C", "2i", 0.0977, 0.4097, 0.2826], ["C", "2i", 0.1356, 0.3182, 0.5675], ["C", "2i", 0.1477, 0.8083, 0.5687], ["C", "2i", 0.1703, 0.4872, 0.1025], ["C", "2i", 0.233, 0.1249, 0.8654], ["C", "2i", 0.3075, 0.9179, 0.1113], ["C", "2i", 0.3107, 0.0679, 0.1925], ["C", "2i", 0.3906, 0.0584, 0.8441], ["C", "2i", 0.3946, 0.9085, 0.7622], ["C", "2i", 0.422, 0.3648, 0.6398], ["C", "2i", 0.4555, 0.8575, 0.0954], ["C", "2i", 0.4605, 0.1558, 0.2568], ["H", "2i", 0.1409, 0.6001, 0.1532], ["H", "2i", 0.1266, 0.0402, 0.8271], ["H", "2i", 0.1431, 0.4494, -0.0143], ["H", "2i", 0.1925, 0.8471, 0.059], ["H", "2i", 0.2347, 0.1889, 0.9795], ["H", "2i", 0.196, 0.116, 0.206], ["H", "2i", 0.2158, 0.2012, 0.8088], ["H", "2i", 0.2996, 0.4822, 0.1376], ["H", "2i", 0.4066, 0.473, 0.7177], ["H", "2i", 0.4328, 0.2857, 0.6933], ["H", "2i", 0.4652, 0.2726, 0.3214], ["H", "2i", 0.4704, 0.6279, 0.4102], ["O", "2i", 0.0675, 0.3879, 0.1425], ["O", "2i", 0.1161, 0.3494, 0.692], ["O", "2i", 0.2073, 0.4977, 0.3691], ["O", "2i", 0.2824, 0.315, 0.5252], ["N", "2i", 0.1632, 0.746, 0.7635], ["N", "2i", 0.2406, 0.8186, 0.6942], ["I", "2i", 0.226, 0.9124, 0.4392], ["Cl", "2i", 0.4481, 0.6692, 0.9981]], "relaxed_in": "r²SCAN+rVV10", "starting_structure": "a measured one from the Crystallography Open Database"}, "values": {"mean_charges_e": {"C": 0.39, "H": 0.07, "O": -1.18, "N": -0.77, "I": 0.26, "Cl": -0.24}, "charges_of_unlike_sites_e": {"C1": 0.04, "C2": 0.54, "C3": 1.69, "C4": 1.68, "C5": 0.25, "C6": 0.41, "C7": -0.02, "C8": 0.01, "C9": -0.03, "C10": 0.05, "C11": 0.34, "C12": 0.41, "C13": 0.05, "C14": 0.01, "H1": 0.07, "H2": 0.02, "H3": 0.08, "H4": 0.11, "H5": 0.05, "H6": 0.06, "H7": 0.09, "H8": 0.05, "H9": 0.06, "H10": 0.05, "H11": 0.09, "H12": 0.09, "O1": -1.14, "O2": -1.22, "O3": -1.22, "O4": -1.15, "N1": -0.65, "N2": -0.88}, "mean_basin_volumes_Å3": {"C": 9.0, "H": 6.6, "O": 15.8, "N": 12.3, "I": 44.4, "Cl": 28.2}}, "ground_state": {"method": "r²SCAN+rVV10", "program": "our DFT code", "energy_above_hull_meV_per_atom": 316, "magnetic_order": "none"}, "notes_on_the_results": {"notes": ["The remaining notes are on the crystal's structure and ground state.", "Its volume ends 6% smaller than in the measured structure from which it began. The calculation leaves out thermal and zero-point expansion."]}, "run_times": {"this_property": ["Our DFT code, r²SCAN+rVV10 single point with Bader charges (68 atoms, 60 k-points): 52 s on 16 vCPUs (Intel Xeon)."]}}